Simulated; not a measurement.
{"material": "amorphous Sb₅Se₈₇Te₈", "family": "infrared chalcogenide glasses", "design": {"base": "Se", "second": "Te", "second_percent": 8, "third": "Sb", "third_percent": 5, "fourth": null, "fourth_percent": 0}, "nominal_atomic_percent": {"Sb": 5.0, "Se": 87.0, "Te": 8.0}, "method": "One cell of this glass, which learned potentials quenched from the melt and DFT then relaxed. One cell's values scatter about the glass's. The melts were cooled under a load, which was chosen to bring six trial glasses near their measured densities. So fast a quench leaves more disorder than a real glass has, and the composition may really crystallise or unmix. VASP then calculated the cells in r²SCAN+rVV10 at one k-point, without spin. A cell counts as relaxed if no force is over 0.15 eV/Å. A learned potential proposes how the ions follow a strain or a field, and directions in which it slides are pinned. That can leave one cell's modulus a fifth too high. The moduli are Voigt's averages, an upper bound. Neighbours are counted within 0.4 Å of the sum of their covalent radii but not across four-membered rings, and their means are over the atoms. The mean bond length averages each kind of bond's median. The formation energy is from the elements' crystals and molecules, whose runs had their own cutoff and k-meshes, with no correction. The electrons' responses are plain r²SCAN's. The spectrum is of independent electrons on a finer mesh, with the empty bands raised by HSE06's shift. Tauc's line is fitted where α is 100,000 to 400,000 per cm. The index is at 1550 nm, from that spectrum alone. The index leaves out the defects' absorption, below the Tauc gap or under 0.25 eV in r²SCAN. A nearly gapless cell's index can be a fifth from the others'.", "check_against_measurements": {"summary": "Against measurements on chalcogenide films and glasses, this method's mean error, and its root-mean-square error in a change, were: density 3% low and 4% (32 cases, and 1 with no value); Young's modulus 14% low and 20% (32 cases); index 7% high and 11% (18 cases); dielectric constant κ 4% high and 24% (8 cases, and 2 with no value); Tauc gap 22% low and 29% (27 cases). Over amorphous materials of all sorts, they were 1% high and 2% for 50 bond lengths, and 1% high and 13% for 53 coordination numbers. Between like materials the Tauc gap did no better than predicting no change. There were too few cases to judge dielectric constant κ. No formation energy or thermal conductivity was compared.", "properties": {"density": {"bar": "met", "least_change_taken_as_resolved": "10%"}, "Young's modulus": {"bar": "missed, with an error in a change of 20%, against a bar of 13% and 44% for predicting no change", "least_change_taken_as_resolved": "22%"}, "refractive index": {"bar": "missed, with an error in a change of 11%, against a bar of 3.5% and 22% for predicting no change", "least_change_taken_as_resolved": "13%"}, "mean bond length": {"bar": "missed, with an error in a change of 2.7% among films, against a bar of 2% and 22% for predicting no change", "least_change_taken_as_resolved": "4%"}, "mean coordination number": {"bar": "missed, with an error in a change of 13% (15% among films), against a bar of 10% and 69% for predicting no change", "least_change_taken_as_resolved": "17%"}}, "failed": {"Tauc gap, between like materials": "an error in a change of 29%, against a bar of 9% and 24% for predicting no change"}}, "atoms_in_the_cell": {"Sb": 6, "Se": 89, "Te": 8}, "density_g_per_cm3": 4.455, "youngs_modulus_gpa": 12.579, "mean_coordination": 2.097, "mean_bond_length_angstrom": 2.444, "formation_energy_ev_per_atom": 0.065, "bulk_modulus_gpa": 10.178, "shear_modulus_gpa": 4.861, "failures": [], "structure_from_the_learned_potential": {"cubic_cell_side_angstrom": 14.843, "positions_angstrom": {"Sb": [[2.254, 9.19, 0.959], [13.832, 1.127, 11.064], [8.799, 10.539, 12.787], [11.556, 8.423, 2.02], [9.568, 3.657, 10.123], [7.178, 10.749, 8.595]], "Se": [[1.832, 5.808, 11.208], [4.333, 2.017, 13.308], [14.734, 8.39, 3.33], [13.514, 11.164, 0.412], [10.216, 8.808, 4.236], [9.254, 8.086, 13.672], [4.914, 11.5, 12.803], [0.281, 7.464, 1.143], [11.085, 9.937, 7.523], [10.762, 4.813, 0.541], [2.283, 12.675, 3.255], [6.372, 7.787, 9.573], [13.827, 14.4, 1.916], [9.639, 6.056, 6.578], [7.838, 12.603, 5.19], [3.866, 8.155, 3.826], [4.098, 13.534, 6.253], [4.386, 10.859, 8.905], [11.68, 11.112, 1.892], [5.768, 13.919, 11.309], [11.886, 6.922, 10.617], [13.728, 6.8, 4.717], [7.748, 12.869, 10.746], [2.924, 10.641, 11.821], [6.424, 0.502, 4.338], [2.18, 7.05, 9.25], [0.398, 7.197, 12.476], [14.399, 3.187, 3.42], [4.653, 1.97, 3.595], [5.438, 10.073, 1.084], [7.812, 13.033, 7.472], [8.617, 7.376, 10.331], [0.481, 13.846, 11.287], [2.163, 14.694, 1.975], [14.5, 1.465, 8.538], [6.378, 9.643, 12.567], [0.102, 6.843, 8.181], [9.804, 10.251, 9.424], [13.068, 6.242, 12.522], [10.537, 0.689, 8.804], [1.31, 3.474, 1.959], [1.219, 3.23, 8.612], [9.095, 8.299, 1.152], [13.021, 9.371, 13.808], [11.72, 4.962, 9.321], [3.905, 7.795, 14.327], [11.565, 0.852, 6.583], [14.655, 10.315, 6.409], [1.847, 13.296, 5.452], [1.049, 2.734, 11.999], [12.24, 14.136, 9.568], [1.55, 10.782, 13.753], [4.42, 4.68, 1.416], [4.16, 2.141, 10.953], [6.876, 13.12, 0.098], [3.518, 10.066, 5.245], [9.076, 6.743, 4.437], [3.974, 13.103, 8.539], [6.018, 4.256, 8.145], [4.334, 0.726, 1.664], [10.197, 12.367, 4.556], [4.137, 4.147, 6.728], [7.704, 1.811, 14.811], [6.448, 1.082, 6.57], [12.025, 5.47, 2.387], [10.552, 2.721, 12.314], [8.475, 5.451, 11.655], [6.271, 3.293, 13.696], [12.22, 1.032, 1.017], [6.195, 1.235, 10.231], [14.842, 11.6, 8.383], [10.949, 3.582, 4.081], [0.484, 1.687, 13.995], [3.014, 2.218, 7.35], [5.557, 12.311, 1.864], [5.946, 8.713, 2.921], [2.814, 4.982, 3.093], [9.884, 1.373, 5.086], [8.785, 11.776, 0.278], [10.633, 14.287, 0.357], [13.514, 14.633, 4.232], [0.273, 1.403, 4.834], [7.952, 2.922, 2.043], [11.138, 13.918, 12.904], [7.173, 9.617, 6.229], [11.547, 4.587, 6.051], [1.817, 9.075, 6.522], [3.347, 5.539, 14.355], [8.536, 5.045, 1.252]], "Te": [[9.288, 0.477, 11.86], [12.414, 10.345, 11.511], [11.512, 12.368, 6.686], [14.841, 9.793, 10.192], [6.442, 7.29, 7.078], [0.357, 5.213, 6.183], [7.937, 3.193, 6.625], [1.214, 14.02, 13.764]]}}, "structure_relaxed_by_dft": {"cubic_cell_side_angstrom": 14.846, "positions_angstrom": {"Sb": [[2.36, 9.037, 1.024], [13.92, 1.311, 11.107], [8.95, 10.615, 13.164], [11.247, 8.419, 2.663], [9.914, 3.905, 9.847], [7.409, 10.737, 8.684]], "Se": [[2.317, 5.958, 10.971], [4.447, 1.68, 13.298], [14.573, 8.428, 3.108], [13.611, 10.821, 0.052], [8.85, 8.941, 4.996], [9.573, 8.213, 13.997], [5.166, 11.554, 12.797], [0.319, 7.37, 1.054], [11.54, 9.766, 7.955], [10.478, 5.169, 0.326], [2.043, 12.686, 3.046], [6.04, 7.676, 9.544], [13.78, 14.364, 1.909], [9.267, 5.913, 6.868], [8.121, 12.376, 4.999], [3.964, 8.061, 3.636], [4.127, 13.306, 5.907], [4.772, 10.87, 8.796], [11.624, 10.658, 1.254], [5.915, 13.862, 11.018], [12.2, 6.795, 11.245], [13.651, 6.85, 4.626], [7.898, 12.756, 10.52], [3.151, 10.668, 11.975], [6.491, 0.495, 4.437], [2.183, 7.406, 9.121], [0.898, 6.999, 12.533], [14.199, 3.208, 3.691], [4.695, 1.883, 3.687], [5.306, 10.199, 0.866], [8.044, 12.843, 7.266], [8.328, 7.554, 10.183], [0.369, 13.871, 11.316], [2.099, 14.812, 1.958], [14.367, 1.599, 8.531], [6.598, 9.668, 12.515], [0.037, 6.932, 8.256], [10.59, 10.389, 9.981], [13.741, 5.78, 12.673], [10.471, 0.564, 8.826], [1.006, 3.56, 2.114], [1.122, 3.325, 8.546], [8.932, 8.31, 1.406], [13.161, 9.508, 13.012], [12.096, 5.326, 9.414], [3.959, 7.614, 14.352], [11.52, 0.595, 6.59], [14.742, 10.23, 6.222], [1.792, 13.233, 5.307], [1.201, 2.75, 11.917], [12.323, 14.191, 9.586], [1.83, 10.844, 13.915], [4.273, 4.519, 1.641], [4.222, 1.92, 10.946], [6.965, 13.374, 0.562], [3.467, 9.984, 4.981], [8.657, 6.659, 4.697], [4.276, 13.097, 8.225], [5.691, 4.252, 8.157], [4.323, 0.716, 1.694], [10.547, 11.905, 4.563], [3.968, 4.053, 6.543], [7.854, 1.853, 14.687], [6.288, 0.888, 6.747], [11.99, 5.969, 1.905], [10.351, 3.002, 12.242], [8.593, 5.568, 11.383], [6.129, 3.231, 13.835], [12.18, 1.105, 1.155], [6.29, 1.228, 10.032], [0.466, 11.603, 8.053], [10.751, 3.492, 4.414], [0.541, 1.784, 13.948], [2.793, 2.188, 7.223], [5.098, 12.357, 1.749], [5.954, 8.839, 2.725], [2.625, 4.897, 3.286], [9.854, 1.371, 5.172], [8.598, 11.744, 0.698], [10.562, 14.439, 0.422], [13.479, 14.497, 4.229], [0.173, 1.317, 4.877], [8.103, 2.755, 2.016], [11.087, 14.158, 12.969], [6.689, 9.486, 6.077], [11.304, 4.754, 6.277], [1.815, 8.874, 6.245], [3.244, 5.4, 14.564], [8.411, 5.014, 1.45]], "Te": [[9.279, 0.708, 11.815], [12.675, 11.487, 11.307], [11.636, 12.127, 6.772], [14.788, 10.146, 10.063], [6.043, 7.164, 7.047], [0.183, 5.315, 6.259], [7.639, 3.071, 6.878], [1.246, 14.128, 13.751]]}}, "run_times": ["melt and quench on a learned NEP in LAMMPS, and an anneal on PET-MAD-S 1.6, 6 runs (97 to 103 atoms): 696 to 1,310 s each on 4 vCPUs (AMD EPYC, Intel Xeon).", "r²SCAN+rVV10 relaxation in VASP, 6 runs (97 to 103 atoms): 958 to 2,122 s each on 16 vCPUs (AMD EPYC, Intel Xeon).", "a step, with no result, 3 runs: 100 to 103 s each on 16 vCPUs (AMD EPYC, Intel Xeon).", "r²SCAN+rVV10 elastic constants in VASP, 5 runs (97 to 103 atoms): 1,033 to 1,589 s each on 16 vCPUs (AMD EPYC, Intel Xeon).", "HSE06 levels in VASP, 3 runs (97 to 102 atoms): 187 to 270 s each on 16 vCPUs (AMD EPYC, Intel Xeon).", "r²SCAN optical spectrum in VASP, 3 runs (97 to 102 atoms): 738 to 862 s each on 16 vCPUs (AMD EPYC, Intel Xeon)."]}